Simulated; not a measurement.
{"formula": "Rb3Sc2TiSe6", "space_group": "C2/m", "property": "effective masses", "method": {"name": "r²SCAN+rVV10 without spin–orbit coupling or phonons, as the bare bands' conductivity masses, averaged over each edge's carriers at 300 K", "program": "The DFT code and BoltzTraP2 26.3.1", "known_error": "We have no test on magnets or on bands as narrow as its holes', whose masses depend strongly on the functional, and whose real carriers often hop as small polarons."}, "notes": ["A carrier's mass is the harmonic mean over directions.", "The distance to the next band is the least at one k-point, among the states within 0.1 eV of the edge.", "A density-of-states mass is that of one band with both spins which would hold as many carriers.", "The moments are held in their order, which a real crystal may have lost at 300 K. Another order, even of nearly the same energy, can halve or double a heavy mass.", "Coordinates of k are in the reciprocal axes of the conventional cell.", "The remaining notes are on the crystal's structure and ground state.", "Without a U, the gap in r²SCAN+rVV10 of a compound with moments on an open d shell can be several times too narrow.", "r²SCAN+rVV10 can choose the wrong magnetic order, or give one to a crystal that really has none."], "caution": "Some of these results are doubtful; see the notes after them.", "values": {"electron_mass_mₑ": 1.3, "electron_masses_by_direction_mₑ": {"along b": 0.88, "at 21° from [101]": 1.2, "at 11° from [10−1]": 2.3}, "electron_density_of_states_mass_mₑ": 1.2, "effective_density_of_conduction_states_at_300_K_per_cm3": 3.3e+19, "conduction_bottom_at": "zone-boundary point k = (0, 1, 0)", "distance_to_the_next_conduction_band_of_its_spin_eV": 0.0, "distance_to_the_conduction_bottom_of_the_other_spin_eV": 0.22, "hole_mass_mₑ": 3.9, "hole_masses_by_direction_mₑ": {"at 3° from a": 2.5, "along b": 4.4, "at 3° from the normal to the ab plane": 7.6}, "hole_density_of_states_mass_mₑ": 3.1, "effective_density_of_valence_states_at_300_K_per_cm3": 1.3e+20, "valence_top_at": "near k = (0.37, 0, 0.33)", "distance_to_the_next_valence_band_of_its_spin_eV": 1.01, "distance_to_the_valence_top_of_the_other_spin_eV": 0.93}, "structure": {"cell": {"a": 6.873, "b": 11.859, "c": 8.157, "beta": 106.37}, "sites": [["Rb", "2a", 0, 0, 0], ["Rb", "4g", 0, 0.3313, 0], ["Sc", "4h", 0, 0.165, 0.5], ["Ti", "2d", 0, 0.5, 0.5], ["Se", "4i", 0.2344, 0, 0.6884], ["Se", "8j", 0.2243, 0.3365, 0.685]], "relaxed_in": "r²SCAN+rVV10", "starting_structure": "a calculated one from the Alexandria database"}, "ground_state": {"method": "r²SCAN+rVV10", "program": "dft", "energy_above_hull_meV_per_atom": 23, "magnetic_order": "ferromagnetic", "kind_of_order_is_decided_in_this_method": false}, "notes_on_the_results": {"notes": ["The gap of these bands, 0.44 eV, is well under HSE06's, 1.90, but HSE06 can overstate the gaps of such compounds, so either may be the nearer.", "The real crystal may be a metal, without these band edges.", "The remaining notes are on the crystal's structure and ground state.", "The magnetic order is undecided, since the lowest states are too close to rank with confidence."]}, "run_times": {"this_property": ["r²SCAN+rVV10 single point with band energies, 6 runs (12 atoms, 128 k-points, spin-polarised): from 51 s (bands at 55 k-points) to 1.8 min (bands at 320 k-points) on 16 vCPUs (Intel Xeon), summing to 7.2 min.", "BoltzTraP2, band interpolation and Boltzmann transport (12 atoms, 5 bands, 565 irreducible k-points): 5 s on 4 vCPUs (Intel Xeon).", "Together these used 1.9 vCPU-hours."]}}